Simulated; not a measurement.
{"material": "amorphous SiO₂/largely crystalline HfO₂ with an oxide layer of 75% Sr and 25% La", "family": "dipole layers between amorphous silica and largely crystalline hafnia", "design": {"dopant": "La", "codopant": "Sr", "share": 75}, "added_cations_1e14_per_cm2": {"La": 1.81, "Sr": 5.44}, "method": "Learned potentials made this structure. NEP89 quenched the two films, and PET-MAD relaxed them, and then, with every mass set to 25 u, melted the middle of the stack at 5000 K, held it at 3200 K for 4.5 ps, cooled it to 1400 K in 9 ps and then to 100 K, and relaxed it. r²SCAN at 500 eV (PAW, Γ point, dipole correction) then relaxed it for up to 12 steps, towards 0.12 eV/Å. Atoms tagged 0 stayed where the potentials put them, and those tagged 2 moved as one body. The undoped stacks' and crystalline oxides' values were calculated beforehand in the DFT code, with the same PAW files. A threshold shift is the vacuum step of a blank, which is the same stack with a layer of HfO₂, less this stack's.", "check_against_measurements": "This method missed its check: for six elements, differences between mean shifts were 0.32 V off, where 0.25 was allowed and predicting no change gives 0.44. That supports a large change's direction, and not its size. The other quantities are unchecked. Measured with Sr alone, in other stacks: the most negative of five caps of unknown dose (Kirsch et al., Applied Physics Letters, 2008), whose shifts were 0.25 to 0.6 V in size (Sivasubramani et al., VLSI Symposium 2007).", "limits": "There is no silicon channel, gate metal or fixed charge, and the layer was put at the interface by hand. The potentials have no explicit long-range electrostatics. PET-MAD's energies favour large dipoles more than r²SCAN's do, so it probably exaggerates differences between layers. The slab's free faces can set its gap. The melt's height is fixed by an assumed volume for each oxide, which the added thickness mostly repeats.", "note": "This is one small glass. Its step scatters from glass to glass by 0.6 to 1.2 V, depending on the layer, so only the mean of many is a prediction. A state's shares are as the DFT code divides it among the atoms, and another division would give other shares.", "zero_of_the_shifts": "The blank only adds HfO₂ to HfO₂, which should shift nothing, yet its vacuum step lies 0.26 ± 0.05 V from that of the stack with no layer, for an unknown cause. So the zero of these shifts is unsure by about that much, and those from the blank were mostly more negative than the measured ones.", "threshold_shift_of_all_cells_V": {"mean": -1.017, "standard_error": 0.077, "cells": 128, "mean_from_the_stack_with_no_layer": -0.752}, "r2SCAN": {"vacuum_step_hafnia_less_silica_eV": -1.23, "slab_gap_eV": 3.341, "highest_filled_state_shares": {"O": 0.95, "Si": 0.0, "Hf": 0.05, "Sr": 0.0, "La": 0.0}, "lowest_empty_state_shares": {"O": 0.45, "Si": 0.0, "Hf": 0.55, "Sr": 0.0, "La": 0.0}, "threshold_shift_V": -0.263, "largest_force_left_eV_per_angstrom": 0.101, "dopants": {"La": {"effective_coordination_number": 4.72, "oxygen_bond_angstrom": 2.388, "share_of_its_oxygens_on_Si": 0.6, "share_of_its_oxygens_on_Hf": 0.5}, "Sr": {"effective_coordination_number": 5.11, "oxygen_bond_angstrom": 2.537, "share_of_its_oxygens_on_Si": 0.52, "share_of_its_oxygens_on_Hf": 0.62}}, "Si_O_Si_bridges": 41, "oxygens_on_one_Si": 14, "O_O_bonds": 0}, "HSE06_on_that_structure": {"vacuum_step_hafnia_less_silica_eV": -1.423, "slab_gap_eV": 4.302}, "structure_from_the_learned_potentials": {"cell_angstrom": [10.5, 10.5, 29.0], "elements": "O Si Si O O Si Si O O Si O O Si O O O O O Si O O O O O O O O O Si O O Si O O O Si Si O O O Si O O O Si O O Si O O Si Si Si O Si O O O O Si O O Si Si Si O Si Si O O O O Hf Hf O Hf Hf O O O Hf Hf O O O O O O O O O O Hf O O O Hf Hf Hf O O O O O O Hf O Hf O O O O O O O O O Hf Hf Hf O O O Hf O O O Hf O O Hf Hf Hf O O Hf O O Hf O O Hf O Hf O Sr O O Sr Sr O O O O Sr La Sr Sr O O La", "tags": "10001011111010010011000010101010111011110000100001011100011010100010011012111211221212221212222112122111222112121122222121111112121121222211112211111111111111111", "positions_angstrom": [[10.204, 10.353, 10.132], [2.773, 7.508, 6.028], [5.548, 6.995, 6.833], [3.584, 1.217, 7.774], [2.951, 1.698, 10.356], [3.217, 6.475, 8.539], [0.08, 4.7, 10.382], [2.428, 3.482, 12.444], [4.63, 10.158, 9.668], [7.148, 0.978, 12.688], [8.224, 2.393, 9.387], [2.497, 7.604, 7.628], [2.25, 2.381, 16.683], [8.548, 8.969, 5.871], [0.393, 4.509, 6.607], [5.414, 6.414, 12.662], [6.854, 7.806, 7.345], [10.115, 5.268, 8.97], [4.087, 1.143, 9.324], [8.634, 0.485, 12.198], [9.142, 8.653, 8.441], [6.147, 5.694, 6.071], [2.276, 0.732, 5.641], [8.913, 0.657, 7.408], [1.212, 3.582, 10.203], [10.33, 0.14, 5.263], [1.65, 1.008, 17.363], [8.212, 4.478, 7.314], [9.849, 9.971, 11.742], [4.796, 1.503, 5.491], [9.228, 4.079, 11.13], [2.027, 4.667, 6.561], [2.919, 6.702, 10.085], [6.232, 8.344, 10.758], [5.372, 2.107, 9.664], [0.05, 9.358, 8.861], [5.353, 3.719, 9.516], [6.771, 0.813, 14.205], [6.012, 0.202, 11.782], [2.067, 7.888, 12.161], [6.69, 4.342, 6.772], [7.545, 0.778, 5.147], [4.416, 7.71, 5.876], [2.776, 3.269, 6.151], [6.117, 9.86, 10.359], [5.593, 3.934, 7.914], [2.401, 5.958, 5.593], [9.656, 5.201, 7.423], [9.346, 6.672, 6.812], [7.307, 2.533, 12.058], [8.824, 0.057, 5.876], [2.684, 3.244, 10.887], [1.556, 7.269, 10.795], [0.878, 8.193, 9.662], [1.202, 10.078, 5.968], [2.55, 5.073, 8.049], [4.798, 6.534, 8.193], [0.584, 5.988, 11.207], [3.94, 4.125, 10.206], [6.364, 1.635, 5.904], [6.685, 4.327, 10.286], [6.475, 1.238, 7.486], [7.852, 3.248, 10.727], [3.366, 1.736, 6.258], [7.773, 1.135, 8.47], [0.888, 9.844, 7.559], [5.682, 6.026, 14.181], [8.456, 7.984, 7.136], [6.737, 3.186, 5.659], [5.304, 7.366, 15.071], [7.335, 10.457, 9.482], [1.851, 8.677, 5.375], [4.694, 2.313, 19.917], [4.709, 2.228, 23.427], [7.896, 0.578, 17.728], [8.034, 0.644, 19.623], [8.672, 4.486, 15.301], [2.958, 1.079, 23.851], [10.306, 4.904, 14.113], [9.909, 10.407, 20.222], [2.956, 10.145, 22.324], [6.462, 10.144, 22.322], [3.44, 7.513, 19.667], [4.709, 3.481, 21.845], [6.923, 3.922, 16.606], [6.461, 8.771, 23.792], [9.959, 8.77, 23.803], [8.22, 8.733, 21.84], [5.861, 7.612, 19.097], [2.957, 6.332, 23.852], [6.689, 9.708, 20.194], [4.709, 0.756, 22.036], [9.956, 4.89, 22.328], [8.208, 6.008, 22.032], [6.46, 1.079, 23.85], [9.437, 5.461, 16.874], [10.41, 7.164, 17.324], [4.708, 7.478, 23.424], [4.646, 5.868, 19.394], [1.201, 8.732, 21.84], [8.211, 3.483, 21.843], [2.785, 9.941, 20.219], [4.359, 5.947, 17.4], [9.1, 2.61, 15.089], [1.208, 0.759, 22.035], [2.955, 4.892, 22.33], [4.707, 6.006, 22.037], [1.228, 3.974, 19.51], [6.582, 5.544, 20.226], [6.46, 3.52, 23.798], [5.014, 3.861, 18.753], [8.211, 0.759, 22.032], [10.449, 2.289, 19.158], [1.065, 6.255, 18.83], [1.208, 3.481, 21.848], [2.954, 8.771, 23.792], [6.459, 6.33, 23.851], [8.211, 2.226, 23.426], [6.459, 4.892, 22.327], [7.534, 7.481, 20.134], [4.71, 8.731, 21.84], [3.918, 2.411, 16.484], [3.008, 8.874, 14.699], [1.223, 0.695, 19.33], [9.992, 8.596, 15.995], [3.008, 4.889, 20.254], [0.922, 8.969, 18.491], [8.21, 7.478, 23.423], [10.045, 4.762, 20.28], [9.954, 3.518, 23.802], [1.539, 7.832, 19.902], [5.014, 4.136, 16.678], [1.205, 7.479, 23.425], [8.918, 7.454, 18.876], [9.956, 6.327, 23.852], [9.959, 10.14, 22.326], [9.958, 1.075, 23.853], [1.206, 6.007, 22.036], [4.624, 9.27, 19.357], [1.733, 6.813, 15.993], [1.895, 3.733, 17.54], [3.635, 7.712, 16.152], [2.958, 3.521, 23.803], [1.208, 2.225, 23.43], [1.585, 2.543, 15.207], [5.723, 0.532, 16.382], [4.614, 4.904, 14.814], [9.5, 8.436, 12.068], [9.755, 0.632, 16.283], [4.373, 8.563, 12.624], [2.592, 2.175, 19.832], [7.253, 5.563, 14.263], [4.271, 9.093, 17.403], [0.507, 10.466, 12.788], [0.035, 2.352, 13.157], [1.973, 4.735, 14.506], [8.168, 4.026, 18.94], [7.662, 6.744, 11.712], [6.787, 2.128, 20.024], [4.854, 0.704, 18.84], [0.794, 8.434, 14.075]]}, "structure_after_r2SCAN": {"cell_angstrom": [10.5, 10.5, 29.0], "elements": "O Si Si O O Si Si O O Si O O Si O O O O O Si O O O O O O O O O Si O O Si O O O Si Si O O O Si O O O Si O O Si O O Si Si Si O Si O O O O Si O O Si Si Si O Si Si O O O O Hf Hf O Hf Hf O O O Hf Hf O O O O O O O O O O Hf O O O Hf Hf Hf O O O O O O Hf O Hf O O O O O O O O O Hf Hf Hf O O O Hf O O O Hf O O Hf Hf Hf O O Hf O O Hf O O Hf O Hf O Sr O O Sr Sr O O O O Sr La Sr Sr O O La", "tags": "10001011111010010011000010101010111011110000100001011100011010100010011012111211221212221212222112122111222112121122222121111112121121222211112211111111111111111", "positions_angstrom": [[10.272, 10.405, 10.082], [2.773, 7.508, 6.028], [5.548, 6.995, 6.833], [3.584, 1.217, 7.774], [2.982, 1.732, 10.335], [3.217, 6.475, 8.539], [0.106, 4.718, 10.378], [2.554, 3.534, 12.409], [4.664, 10.176, 9.668], [7.246, 1.017, 12.605], [8.259, 2.394, 9.366], [2.497, 7.604, 7.628], [2.663, 2.425, 16.517], [8.548, 8.969, 5.871], [0.393, 4.509, 6.607], [5.597, 6.323, 12.449], [6.854, 7.806, 7.345], [10.115, 5.268, 8.97], [4.119, 1.16, 9.315], [8.728, 0.601, 12.055], [9.142, 8.653, 8.441], [6.147, 5.694, 6.071], [2.276, 0.732, 5.641], [8.913, 0.657, 7.408], [1.246, 3.607, 10.226], [10.33, 0.14, 5.263], [2.116, 1.065, 17.241], [8.212, 4.478, 7.314], [9.936, 10.062, 11.696], [4.796, 1.503, 5.491], [9.266, 4.077, 11.122], [2.027, 4.667, 6.561], [2.922, 6.685, 10.081], [6.299, 8.338, 10.68], [5.406, 2.119, 9.663], [0.05, 9.358, 8.861], [5.395, 3.732, 9.511], [6.988, 0.851, 14.136], [6.1, 0.178, 11.77], [2.159, 7.886, 12.123], [6.69, 4.342, 6.772], [7.545, 0.778, 5.147], [4.416, 7.71, 5.876], [2.776, 3.269, 6.151], [6.159, 9.86, 10.336], [5.593, 3.934, 7.914], [2.401, 5.958, 5.593], [9.656, 5.201, 7.423], [9.346, 6.672, 6.812], [7.28, 2.57, 11.996], [8.824, 0.057, 5.876], [2.75, 3.281, 10.854], [1.571, 7.279, 10.782], [0.888, 8.196, 9.653], [1.202, 10.078, 5.968], [2.55, 5.073, 8.049], [4.798, 6.534, 8.193], [0.569, 6.028, 11.183], [3.983, 4.161, 10.168], [6.364, 1.635, 5.904], [6.744, 4.354, 10.222], [6.475, 1.238, 7.486], [7.886, 3.269, 10.69], [3.366, 1.736, 6.258], [7.773, 1.135, 8.47], [0.888, 9.844, 7.559], [5.905, 6.016, 13.974], [8.456, 7.984, 7.136], [6.737, 3.186, 5.659], [5.449, 7.389, 14.788], [7.373, 10.451, 9.464], [1.851, 8.677, 5.375], [5.148, 2.415, 19.765], [5.188, 2.352, 23.241], [8.341, 0.75, 17.58], [8.502, 0.773, 19.463], [8.951, 4.632, 15.158], [3.437, 1.204, 23.665], [10.583, 5.026, 13.983], [10.374, 10.516, 20.046], [3.435, 10.27, 22.138], [6.94, 10.268, 22.136], [3.901, 7.62, 19.488], [5.188, 3.605, 21.659], [7.278, 4.074, 16.473], [6.94, 8.895, 23.606], [10.438, 8.894, 23.617], [8.699, 8.857, 21.654], [6.323, 7.714, 18.914], [3.436, 6.456, 23.666], [7.162, 9.818, 20.009], [5.188, 0.88, 21.85], [10.435, 5.014, 22.142], [8.687, 6.133, 21.846], [6.939, 1.203, 23.664], [9.791, 5.571, 16.725], [10.804, 7.25, 17.202], [5.187, 7.603, 23.238], [5.103, 5.98, 19.199], [1.68, 8.857, 21.654], [8.69, 3.607, 21.657], [3.266, 10.059, 20.048], [4.741, 6.053, 17.216], [9.365, 2.756, 14.961], [1.687, 0.884, 21.849], [3.434, 5.016, 22.144], [5.186, 6.13, 21.851], [1.693, 4.087, 19.327], [7.04, 5.645, 20.05], [6.939, 3.645, 23.612], [5.437, 3.961, 18.592], [8.69, 0.884, 21.846], [10.917, 2.399, 18.966], [1.524, 6.328, 18.658], [1.686, 3.606, 21.662], [3.433, 8.896, 23.606], [6.938, 6.455, 23.665], [8.69, 2.35, 23.24], [6.938, 5.017, 22.141], [7.972, 7.592, 19.99], [5.189, 8.855, 21.654], [4.31, 2.469, 16.292], [3.238, 9.0, 14.607], [1.69, 0.794, 19.196], [10.311, 8.73, 15.963], [3.464, 5.016, 20.074], [1.398, 9.034, 18.345], [8.689, 7.603, 23.237], [10.514, 4.87, 20.103], [10.433, 3.643, 23.616], [2.0, 7.892, 19.742], [5.37, 4.219, 16.531], [1.684, 7.604, 23.239], [9.378, 7.539, 18.779], [10.434, 6.451, 23.666], [10.438, 10.265, 22.14], [10.437, 1.2, 23.667], [1.685, 6.131, 21.85], [5.083, 9.368, 19.177], [2.035, 6.91, 15.867], [2.348, 3.821, 17.33], [3.924, 7.834, 16.012], [3.437, 3.645, 23.617], [1.687, 2.35, 23.244], [1.862, 2.548, 15.105], [6.11, 0.619, 16.284], [4.921, 4.873, 14.658], [9.608, 8.533, 12.042], [10.202, 0.838, 16.159], [4.514, 8.476, 12.516], [3.05, 2.296, 19.669], [7.508, 5.676, 14.085], [4.704, 9.175, 17.232], [0.601, 10.572, 12.723], [0.26, 2.469, 13.032], [2.225, 4.797, 14.483], [8.626, 4.146, 18.775], [7.856, 6.816, 11.605], [7.234, 2.237, 19.878], [5.306, 0.809, 18.684], [0.996, 8.57, 14.012]]}, "run_times": ["melt and quench of 2 cells with the learned potential PET-MAD, 64 runs (161 atoms): 2,054 to 5,359 s each on 4 vCPUs (AMD EPYC, Intel Xeon).", "r²SCAN relaxation, 128 runs (161 atoms): 134 to 1,491 s each on 16 vCPUs (AMD EPYC, Intel Xeon).", "HSE06 single point, 4 runs (161 atoms): 350 to 534 s each on 16 vCPUs (AMD EPYC)."]}